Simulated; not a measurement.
{"property": "capture of carriers at a defect's level", "host": "diamond", "formula": "C", "space_group": "Fd-3m", "defect": "B on a site of C next to S on a site of C", "symbol": "B_C–S_C", "level": "(0/-1)", "series": ["Capture at the levels of B_C–S_C in diamond", "Capture at the (0/-1) level of B_C in diamond, alone and with a neighbouring defect", "Capture at the (0/-1) level of S_C in diamond, alone and with a neighbouring defect"], "method": "Every value is calculated by DFT, and not measured, in our plane-wave PAW DFT code. Each is under its method's name: the screened hybrid HSE06; DD-r²SCAN, which is r²SCAN with a share of 1/ε∞ = 0.173 of unscreened exact exchange; the middle-range hybrid HISS; or plain r²SCAN, whose gap is too narrow. The cell has 216 sites, on r²SCAN's lattice, with a shifted 2×2×2 k-mesh and smooth cutoffs centred on 390 eV (HSE06, DD-r²SCAN, HISS and r²SCAN). Each charge's start came from a search of many sites, shapes and spins in r²SCAN and HSE06, on an earlier build. HSE06 relaxed those starts. To find two states that a downhill path joins, one charge's structure is then given the other charge and relaxed. Each method relaxed both states at those spins, and followed each along the line through the minima, with closed shells kept unpolarised. Lower electronic states were searched for at both minima's structures, and not at the other points. The points take a looser SCF tolerance than the default, which moved a test's energy by under 0.2 meV. Where the carrier leaves its orbital on the defect, the difference of the two curves is extended as a straight line. Levels have Kumagai and Oba's correction (Phys. Rev. B 89, 195205), and count from that method's own band edges. Cross-sections follow Alkauskas, Yan and Van de Walle (Phys. Rev. B 90, 075202), on each method's anharmonic curves. All take HSE06's electron–phonon coupling with the bands within 26 meV of the edge, uncorrected for the cell's charge, and a point charge's Sommerfeld factor at HSE06's harmonic mean mass. That analysis is by our own code. There is no spin–orbit coupling, dispersion term, vibrational entropy or narrowing of the gap by vibrations.", "lab_check": {"result": "This kind missed most of the marks that were set before it was compared with measurements. Only its levels passed. The figures are HSE06's, mostly for Si, Ge and GaN, and no gate oxide or silicon nitride was checked.", "levels": "Passed in HSE06 and DD-r²SCAN, and missed in the other two. 55 of 57 were found, and missed by 0.13 eV on average (10% of the gap), and by up to 0.67. DD-r²SCAN's missed by 0.13, HISS's by 0.18 and r²SCAN's by 0.28. Differences within a host missed by 0.14 eV, which is 90% of their mean size, though those over 0.2 eV had the right sign in 93% of pairs. The only three in oxides (Ga₂O₃ and ZnO) were all about 0.4 eV too shallow (34 to 71% of their depth). HSE06's gaps of GaN and AlN are 8% too narrow, and the other hybrids' 5 to 16% too wide. Oxides' gaps may be further off.", "relaxation_energies": "Missed. 20 were too large by 0.17 eV on average (53% of the measured mean), as an offset and not a factor, and the other hybrids' were larger still. In GaN about 0.07 eV of that comes from how the measured ones are defined. Changes within a host were good to 28%, and those over 0.1 eV had the right sign in 96% of pairs. Ten phonon energies were 37% too low, largely as they leave out the ions beyond the cell.", "light": "Missed. All 16 energies were too low, by 0.45 eV on average (17%; DD-r²SCAN's missed by 12% and HISS's by 11%) and by up to 1.3 in ZnO, though changes over 0.2 eV within a host all had the right sign. Ten widths in GaN were within 11% on average, but their order was unreliable.", "cross_sections": "Missed badly. 30 of 44 got a value. The 16 that release under three times their relaxation energy were off by a median factor of 10, and by up to 10⁵. The other 14 were off by a median factor of about 6,000, and by up to 10¹⁰ or more, nearly all too low, as were all 7 at attractive centres.", "barriers": "Missed. The cross-sections' own had a value for only 11, which missed by 0.02 eV on average, or as much as their size. Of the 16 classical barriers on the curves, 8 were under 0.1 eV, and the rest were 0.12 to 2.3 eV. So a high barrier or a small cross-section here doesn't show that the real capture is slow."}, "known_error": "A random sample, of 69 levels of 25 defects, was repeated in HSE06 in a cell about twice as large, at one k-point. In gaps over 2 eV the levels moved by 0.3% of the gap on average, the relaxation energies by 1.5% of their mean and the barriers by 5% of theirs. In narrower gaps those were 1.3%, 7% and 27%, the last mostly in a few cases. Cross-sections typically moved under twofold, but at worst by over 10⁵ (in Ge). By the later, fuller set of those repeats, about one in nine distances between the minima, and one in seven Huang–Rhys factors, moved by 10% or more. Searching 26 crossings in all coordinates changed their barriers by about 20% of their mean, and lowered 5 by over 0.1 eV. In a small cell, VASP's HSE06 repeated 172 sums of the two relaxation energies to 0.3% of their mean in the wider gaps, and to 0.5% in the narrower. In one more it ended in another electronic state, and was 55% higher. A barrier that rests on an extended curve is rough. Searching 61 defects again, with three times the random moves, found a lower state at 7 of their 183 stable charges (4%).", "definitions": "Q is the mass-weighted distance along the straight line from the higher charge's minimum (x = 0) to the lower's (x = 1). A charge's relaxation energy is its energy at the other's structure above its own minimum. Its phonon energy is from the cell's curvature along Q about that minimum, and its Huang–Rhys factor counts the phonons in its relaxation. A barrier on the curves is the least classical energy at which the two states meet, with the carrier at its band's edge. Tunnelling or a crossing off the line can make a real activation energy far lower, and a repulsive centre's field adds to it. Marcus's is (released − λ)²/4λ, for the mean relaxation energy λ, where the two are within twofold. A capture is inverted if it releases more than the final charge's relaxation energy. Light's energies are vertical ones, between the level and that band's edge. They're given where they lie in the gap and both charges keep the carrier on the defect, and don't show that it glows. A width is at half height, for a Gaussian. It takes one vibration along the line for all those in the cell, and so is narrower than they would give wherever soft and stiff ones both take part. A cross-section is for direct capture by many phonons alone, into one final structure, and is the coefficient over √(3kT/m), with the density-of-states mass. It leaves out capture through excited or hydrogen-like states, other vibrations, Auger capture and light, so a real one can be far larger. The carrier is taken to be in its band, though many oxides trap holes by themselves. A host's atom between the sites, with an empty site beside it, has sometimes just swung aside by about 1 Å, with its bonds whole. A small v is a vacancy.", "band_gap_eV": {"HSE06": 5.29, "DD-r²SCAN": 5.59, "HISS": 6.02, "r²SCAN": 4.36}, "level_above_valence_band_eV": {"HSE06": 4.8, "DD-r²SCAN": 5.03, "HISS": 5.37, "r²SCAN": 4.28}, "distance_between_the_minima_u½Å": {"HSE06": 1.31, "DD-r²SCAN": 1.58, "HISS": 1.22, "r²SCAN": 1.56}, "longest_move_of_an_atom_Å": {"HSE06": 0.15, "DD-r²SCAN": 0.16, "HISS": 0.14, "r²SCAN": 0.16}, "states": [{"charge": 0, "net_spin_μB": 1, "structure_in_HSE06": "One S lies on a 4-fold site of C, with 3 C at 1.70 to 1.76 Å and 1 B at 1.72 Å. One B lies on a 4-fold site of C, with 3 C at 1.55 to 1.56 Å and 1 S at 1.72 Å. Those two atoms are 1.72 Å apart.", "relaxation_energy_eV": {"HSE06": 0.49, "DD-r²SCAN": 0.49, "HISS": 0.53, "r²SCAN": 0.43}, "phonon_energy_meV": {"HSE06": 36, "DD-r²SCAN": 38, "HISS": 42, "r²SCAN": 42}, "Huang_Rhys_factor": {"HSE06": 13.0, "DD-r²SCAN": 13.0, "HISS": 13.0, "r²SCAN": 10.0}}, {"charge": -1, "net_spin_μB": 0, "structure_in_HSE06": "One S lies on a 4-fold site of C, with 3 C at 1.73 to 1.75 Å and 1 B at 1.76 Å. One B lies on a 4-fold site of C, with 3 C at 1.55 to 1.58 Å and 1 S at 1.76 Å. Those two atoms are 1.76 Å apart.", "relaxation_energy_eV": {"HSE06": 0.46, "DD-r²SCAN": 0.51, "HISS": 0.51, "r²SCAN": 0.33}, "phonon_energy_meV": {"HSE06": 59, "DD-r²SCAN": 61, "HISS": 63, "r²SCAN": 56}, "Huang_Rhys_factor": {"HSE06": 7.8, "DD-r²SCAN": 8.3, "HISS": 8.1, "r²SCAN": 5.9}}], "electron_capture": {"reaction": "B_C–S_C(0) + e⁻ → B_C–S_C(-1)", "centre": "neutral", "energy_released_eV": {"HSE06": 0.49, "DD-r²SCAN": 0.55, "HISS": 0.65, "r²SCAN": 0.08}, "barrier_rests_on_an_extended_curve_in": "DD-r²SCAN", "barrier_on_the_curves_eV": {"HSE06": 0.0, "DD-r²SCAN": 0.01, "HISS": 0.01, "r²SCAN": 0.08}, "Marcus's_barrier_eV": {"HSE06": 0.0, "DD-r²SCAN": 0.0, "HISS": 0.01, "r²SCAN": 0.06}, "emitted_light_eV": {"HISS": 0.14}, "absorbed_light_that_frees_the_carrier_eV": {"HSE06": 0.98, "DD-r²SCAN": 1.05, "HISS": 1.18, "r²SCAN": 0.51}, "direct_multiphonon_cross_section_at_300_K_cm²": {"HSE06": 3.2e-14, "DD-r²SCAN": 5.4e-14, "HISS": 2.3e-14, "r²SCAN": 7.7e-16}, "its_range_among_the_hybrids_in_decades": 0.4, "in_HSE06": {"coupling_eV_per_u½Å": 0.09, "coupling_taken_at": "B_C–S_C(-1)", "Sommerfeld_factor_at_300_K": 1.0, "coefficient_at_300_K_cm³_per_s": 5.4e-07, "cross_section_cm²": {"150 K": 5.1e-14, "450 K": 2.3e-14}, "its_activation_energy_near_300_K_eV": -0.02}}, "hole_capture": {"reaction": "B_C–S_C(-1) + h⁺ → B_C–S_C(0)", "centre": "attractive", "energy_released_eV": {"HSE06": 4.8, "DD-r²SCAN": 5.03, "HISS": 5.37, "r²SCAN": 4.28}, "barrier_on_the_curves_eV": {"HSE06": "over 2.5", "DD-r²SCAN": "over 2.5", "HISS": "over 2.5", "r²SCAN": "over 2.5"}, "Marcus's_barrier_eV": {"HSE06": "over 2.5", "DD-r²SCAN": "over 2.5", "HISS": "over 2.5", "r²SCAN": "over 2.5"}, "emitted_light_eV": {"HSE06": 4.32, "DD-r²SCAN": 4.54, "HISS": 4.84, "r²SCAN": 3.84}, "its_width_at_0_K_eV": {"HSE06": 0.4, "DD-r²SCAN": 0.39, "HISS": 0.43, "r²SCAN": 0.36}, "absorbed_light_that_frees_the_carrier_eV": {"HSE06": 5.27, "DD-r²SCAN": 5.54, "HISS": 5.88}, "doubts_on_the_cross_section": "In HSE06 the capture releases over three times its relaxation energy, where one vibration gives far too little, and other routes usually take over. An attractive centre often captures much faster through its hydrogen-like states.", "direct_multiphonon_cross_section_at_300_K_cm²": {"HSE06": "under 1e-24", "DD-r²SCAN": "under 1e-24", "HISS": "under 1e-24", "r²SCAN": "under 1e-24"}, "in_HSE06": {"coupling_eV_per_u½Å": 0.002, "coupling_taken_at": "B_C–S_C(0)", "Sommerfeld_factor_at_300_K": 16.0}}, "agreement_between_methods": {"the_level_lies": {"in the gap's upper half": "HSE06, DD-r²SCAN, HISS and r²SCAN"}, "the_lower_barrier_on_the_curves_is": {"the electron's": "HSE06, DD-r²SCAN, HISS and r²SCAN"}, "the_electron's_capture_is": {"inverted": "HSE06, DD-r²SCAN and HISS", "not inverted": "r²SCAN"}, "the_hole's_capture_is": {"inverted": "HSE06, DD-r²SCAN, HISS and r²SCAN"}, "range_of_λ_among_the_hybrids_as_percent_of_its_mean": 10}, "atoms_in_HSE06": {"orbital_that_takes_the_carrier": "By Löwdin's projections at x = 0.5 and one k-point, which can make like atoms differ, it has 30% on S1 (mostly p), 15% on C5 (mostly p) and 15% on C4 (mostly p), and 7% on the half of the atoms that is furthest from the defect.", "bonds_and_near_distances_that_change_most_Å_from_0_to_-1": ["C5–C9 1.491 → 1.437", "C4–C8 1.491 → 1.437", "S1–B1 1.722 → 1.764", "C5–S1 1.704 → 1.727", "C4–S1 1.704 → 1.727", "C7–C10 1.564 → 1.585"], "columns": "atom | place at x = 0, in Å from the defect's middle | move to x = 1, in Å | moments at x = 0 and 1, in μB", "nearest_atoms": ["S1 | -0.48 0.48 -0.54 | -0.04 0.04 -0.14 | 0.34 0.00", "B1 | 0.48 -0.48 0.54 | -0.04 0.04 -0.06 | 0.02 0.00", "C1 | 1.31 -1.31 -0.48 | -0.01 0.01 -0.01 | 0.02 0.00", "C2 | -0.56 -1.30 1.37 | -0.01 0.01 -0.03 | 0.01 0.00", "C3 | 1.30 0.56 1.37 | -0.01 0.01 -0.03 | 0.01 0.00", "C4 | -1.58 -0.49 -1.41 | -0.08 -0.09 0.03 | 0.10 0.00", "C5 | 0.49 1.58 -1.41 | 0.09 0.08 0.03 | 0.10 0.00", "C6 | -1.50 1.50 0.47 | 0.03 -0.03 -0.04 | 0.05 0.00", "C7 | -0.51 2.35 -2.25 | 0.04 0.02 0.02 | 0.01 0.00", "C8 | -2.37 -1.31 -0.45 | -0.04 -0.05 0.01 | 0.03 0.00", "C9 | 1.31 2.37 -0.45 | 0.05 0.04 0.01 | 0.03 0.00", "C10 | -1.41 1.41 -3.12 | 0.02 -0.02 0.04 | 0.01 0.00"]}, "curves_in_HSE06": {"columns": "x | Q in u½Å | the cell's energy in eV above its own minimum, of B_C–S_C(0) | of B_C–S_C(-1). Brackets mark a point that the curve leaves out, as one charge's electrons are changing their state there or before it, and a dash one that wasn't obtained.", "points": ["-2.42 | -3.17 | 2.875 | –", "-1.74 | -2.28 | 1.271 | –", "-1.35 | -1.78 | 0.753 | (1.450)", "-0.64 | -0.84 | 0.118 | 0.827", "0.00 | 0.00 | 0.000 | 0.463", "0.25 | 0.33 | 0.019 | 0.301", "0.50 | 0.66 | 0.093 | 0.151", "0.75 | 0.98 | 0.242 | 0.041", "1.00 | 1.31 | 0.486 | 0.000", "1.47 | 1.93 | 1.231 | 0.179", "1.85 | 2.42 | 2.121 | 0.623", "2.24 | 2.93 | 3.332 | 1.414", "2.64 | 3.46 | 4.884 | 2.610"]}, "host_crystal": {"primitive_cell_Å": ["0.0000 1.7799 -1.7799", "-1.7799 -1.7799 0.0000", "0.0000 1.7799 1.7799"], "supercell_matrix": [[-3, 0, 3], [-3, 0, -3], [-3, -6, -3]], "nearest_image_Å": 10.7, "means_over_directions_in_r²SCAN": {"optical_permittivity": 5.78, "static_permittivity": 5.78}, "masses_of_one_band_and_valley_in_HSE06": {"electron": {"density_of_states": 0.48, "harmonic_mean": 0.37}, "hole": {"density_of_states": 0.61, "harmonic_mean": 0.33}}}, "run_times": ["HSE06 relaxation and search for lower electronic states in our DFT code, 3 runs (216 atoms): 34 to 46 s each on one H100.", "HSE06 in our DFT code: both charges' relaxations, the points of both curves, and the searches for lower electronic states (216 atoms): 212 s on one H100.", "HSE06 relaxation of the perfect supercell, and band edges in the primitive cell, in our DFT code (216 atoms): 9 s on one H200.", "HSE06 electron–phonon couplings with the band edges in our DFT code (216 atoms): 118 s on one H100.", "DD-r²SCAN in our DFT code: both charges' relaxations, the points of both curves, and the searches for lower electronic states (216 atoms): 431 s on one H100.", "DD-r²SCAN relaxation of the perfect supercell, and band edges in the primitive cell, in our DFT code (216 atoms): 15 s on one H200.", "HISS in our DFT code: both charges' relaxations, the points of both curves, and the searches for lower electronic states (216 atoms): 272 s on one H100.", "HISS relaxation of the perfect supercell, and band edges in the primitive cell, in our DFT code (216 atoms): 27 s on one H200.", "r²SCAN in our DFT code: both charges' relaxations, the points of both curves, and the searches for lower electronic states (216 atoms): 1,118 s on 32 vCPUs (Intel Xeon 6975P-C).", "r²SCAN relaxation of the perfect supercell, and band edges in the primitive cell, in our DFT code (216 atoms): 27 s on 32 vCPUs (Intel Xeon)."]}